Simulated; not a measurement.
{"property": "core-level binding energies and their shifts (XPS)", "surface": "bare C54-TiSi₂(001)", "species": "SiHCl3 (trichlorosilane), after a reaction on the surface. It is split into Cl2HSi (bonded to the surface's Si and Ti) and Cl (bonded to the surface's Ti). Within the adsorbate 1 Si–Cl bond opened.", "structure_from": "r²SCAN+rVV10 in our DFT code relaxed it, after a search with a learned potential. That search was for the whole adsorbate and met this product on the way, so other products may lie lower, and the barrier to it wasn't calculated. In that functional it lies at -2.59 eV from the clean slab and the free adsorbate.", "series": ["Core levels of the products of the adsorption of the chlorosilanes on bare C54-TiSi₂(001), changing the number of Cl", "Core levels of the products of the adsorption of SiHCl3 on bare silicides and aluminides, changing the compound"], "slab": "The slab was cut from the bulk crystal, with 4 atomic layers. The lowest 2 are held at the bulk's places. Here its cell has 32 Ti, 65 Si, H and 3 Cl in all, on 1.57 nm², which makes 0.64 of the added species per nm². This four-layer slab takes a slight (2×1) distortion, which is calculated and not a measured one. The clean face is metastable, as a rearranged form of a slab of 96 atoms lies about 1.1 eV lower in r²SCAN+rVV10.", "definition": "A binding energy is the energy that takes one electron out of that atom's core shell, with the other electrons relaxed and the nuclei held, as in the main line of an X-ray photoelectron spectrum (XPS). It counts from the Fermi level. For a shift from a gas, the clean face's work function is added. A shift is this line less the other, so that a positive one is a higher binding energy. Its initial-state part is the change in the depth of the shell's Kohn–Sham level without a hole, and its final-state part is the rest, which is negative where the hole is better screened. Satellites, multiplets and vibrations are left out.", "method": "Plane-wave PAW DFT in VASP 6.6.1, in r²SCAN, RPBE and PBEsol, all on that one structure, with a cutoff of 450 eV, real-space projectors, Gaussian smearing of 0.15 eV, a Γ-centred 3×3 mesh, and the Coulomb kernel cut off across the vacuum. The PAW files are Ti_sv, Si_GW, H and Cl_GW. Each energy is the difference of two self-consistent total energies, with and without the hole (ΔSCF). The hole is spherical and has no spin, and the rest of the core is frozen. The runs have no spin. The electron goes to the Fermi level. Our own classical correction, for a charge and its mirror image with the calculated dipole, takes out the repulsion of the hole's periodic images. Charges are Bader's, from critic2, and count the hole's own. They're only a rough guide to a shift, since a hole makes its atom's basin swell, and the border between two atoms of one element moves easily. So a species' gain of Bader electrons overstates what the hole draws from the slab, most of all where its atom is bonded to the surface. A bond here is a distance within about 0.4 Å of the sum of two covalent radii. For H that is 0.3 Å, so a line's fragment may be named without an H that bridges to the surface.", "scale": "The calculation gives only differences, so each functional is made to match one measured line of each element, which no shift depends on: Si 2p3/2 at 107.1 eV in SiH4 gas (our estimate from the 107.3 eV that Ozaki et al., 2016 give for Si 2p, which we take for the doublet's centre); Cl 2p3/2 at 207.39 eV in HCl gas (as given by Beach, 1985); Ti 2p3/2 at 453.8 eV from the Fermi level in titanium (as given by the X-Ray Data Booklet).", "known_errors": "Our lab check was on faces of metals, clean and with atoms or small molecules. r²SCAN missed 19 measured shifts of the substrate's own top atoms by 0.07 eV on average, or 20% of their mean size (RPBE by 0.06 eV and PBEsol by 0.06 eV), and by 0.1 at most, and had the right sign in 15 of the 15 of 0.2 eV or more. It missed 34 binding energies by 0.20 eV on average, or 0.05% (RPBE by 0.26 eV and PBEsol by 0.27 eV), and by 0.7 at most. In a change of those from one species or surface to another it missed by 0.29 eV, or 23% of the changes' mean size. That met our own marks. It had no case like this one, with such a species on this sort of substrate, so these values' errors may be larger. The scale of Ti is set in a metallic crystal, and carries over to other materials less well. On such scales r²SCAN's binding energies of gases were off from measurements by -0.1 to +0.1 eV for Sn, -1.2 to -0.3 eV for Ti, -1.1 to -0.3 eV for Cr, +0.3 to +0.4 eV for Fe and +0.2 to +0.9 eV for Co (at most 0.3%), and no other element was tested. A distance between such a line and another element's has that error too, and shifts between like compounds should be surer. On the molecules by which we chose the PAW files, r²SCAN's shifts differed on average from those of all-electron PySCF, whose whole core relaxes, by 0.18 eV for Si (7%; 6 molecules; 0.11 eV in the final-state part alone), 0.09 eV for Cl (3%; 7 molecules; 0.03 eV in the final-state part alone) and 0.09 eV for Ti (3%; 3 molecules; 0.10 eV in the final-state part alone). In tests on Al, Cu or Ru, a line moved by 0.02 eV on average and 0.07 at most with the holes twice as far apart, at the same coverage (6 holes, in PBEsol); by 0.01 eV on average and 0.02 at most with a finer k-mesh (6 holes, in PBEsol); by 0.04 eV on average and 0.14 at most with a cutoff of 600 eV and exact projectors (6 holes, in r²SCAN). At the top of a tall species the holes' distance moved one by 0.11 eV. No thicker slab of a metal was tested. No shift of a surface species from a free molecule was checked against measurements, and such a one also has the error of the face's vacuum level. The lines are for this coverage, and include the field of the species in the other cells. In three PBEsol tests outside metals, a quarter of the coverage moved a line by 0.14 to 0.37 eV, or 14 to 27% of the species' change to the vacuum level. A line also depends on its structure: bonds 0.02 Å shorter moved one molecule's Hf 4f by 0.22 eV.", "substrate": {"about": "Its own lines are of a hole in a supercell of 108 atoms of the bulk crystal, at the slab's calculated lattice. The scales' crystals have lattices of their own, so even a pure metal's line can differ a little from the one that sets its scale.", "binding_energy_eV": {"Ti 2p3/2": {"r²SCAN": 453.35, "RPBE": 453.39, "PBEsol": 453.36}, "Si 2p3/2": {"r²SCAN": 98.97, "RPBE": 99.08, "PBEsol": 99.16}}, "clean_face's_work_function_eV": {"r²SCAN": 3.76, "RPBE": 3.66, "PBEsol": 3.84}, "work_function_with_the_species_in_r²SCAN_eV": 4.02}, "lines": [{"line": "Si 2p3/2", "atom": "Si1", "which_is": "Si in Cl2HSi, bonded to H and 2 Cl, and to Si of the surface", "atoms_like_it_with_itself": 1, "bond_lengths_ang": {"H": [1.48], "Cl": [2.16, 2.16], "surface Si": [2.33]}, "height_over_the_clean_face's_outermost_heavy_atom_ang": 2.3, "binding_energy_eV": {"r²SCAN": 101.69, "RPBE": 101.58, "PBEsol": 101.6}, "shifts": [{"from": "the substrate's own line", "eV": {"r²SCAN": 2.72, "RPBE": 2.5, "PBEsol": 2.44}, "initial-state_part_in_r²SCAN_eV": 2.02, "final-state_part_in_r²SCAN_eV": 0.7}, {"from": "free SiHCl3's Si bonded to H and 3 Cl", "eV": {"r²SCAN": -4.09, "RPBE": -4.08, "PBEsol": -3.94}, "initial-state_part_in_r²SCAN_eV": -1.16, "final-state_part_in_r²SCAN_eV": -2.93}], "in_r²SCAN": {"bader_charge_without_and_with_the_hole_e": [1.53, 0.87], "species'_gain_of_bader_electrons_with_the_hole": 0.85, "correction_for_the_hole's_images_already_included_eV": 0.0}}, {"line": "Cl 2p3/2", "atom": "Cl2", "which_is": "Cl, bonded to Ti of the surface", "atoms_like_it_with_itself": 1, "bond_lengths_ang": {"surface Ti": [2.29]}, "height_over_the_clean_face's_outermost_heavy_atom_ang": 2.4, "binding_energy_eV": {"r²SCAN": 198.14, "RPBE": 198.15, "PBEsol": 198.21}, "shifts": [{"from": "free SiHCl3's Cl bonded to Si", "eV": {"r²SCAN": -4.7, "RPBE": -4.7, "PBEsol": -4.54}, "initial-state_part_in_r²SCAN_eV": -1.74, "final-state_part_in_r²SCAN_eV": -2.96}], "in_r²SCAN": {"bader_charge_without_and_with_the_hole_e": [-0.66, -0.03], "species'_gain_of_bader_electrons_with_the_hole": 0.45, "correction_for_the_hole's_images_already_included_eV": -0.02}}, {"line": "Cl 2p3/2", "atom": "Cl3", "which_is": "Cl in Cl2HSi, bonded to Si, and to Ti of the surface", "atoms_like_it_with_itself": 2, "bond_lengths_ang": {"Si": [2.16], "surface Ti": [2.64]}, "height_over_the_clean_face's_outermost_heavy_atom_ang": 2.6, "binding_energy_eV": {"r²SCAN": 200.24, "RPBE": 200.14, "PBEsol": 200.15}, "shifts": [{"from": "free SiHCl3's Cl bonded to Si", "eV": {"r²SCAN": -2.6, "RPBE": -2.71, "PBEsol": -2.59}, "initial-state_part_in_r²SCAN_eV": 0.09, "final-state_part_in_r²SCAN_eV": -2.69}], "in_r²SCAN": {"bader_charge_without_and_with_the_hole_e": [-0.77, -0.11], "species'_gain_of_bader_electrons_with_the_hole": 0.53, "correction_for_the_hole's_images_already_included_eV": -0.02}}, {"line": "Ti 2p3/2", "atom": "Ti4", "which_is": "surface Ti bonded to 8 Si, and to Cl of the species", "atoms_like_it_with_itself": 3, "bond_lengths_ang": {"Si": "2.56 to 2.94", "species Cl": [2.63]}, "height_over_the_clean_face's_outermost_heavy_atom_ang": 0.0, "binding_energy_eV": {"r²SCAN": 453.93, "RPBE": 453.92, "PBEsol": 453.89}, "shifts": [{"from": "the substrate's own line", "eV": {"r²SCAN": 0.58, "RPBE": 0.53, "PBEsol": 0.53}, "initial-state_part_in_r²SCAN_eV": 0.95, "final-state_part_in_r²SCAN_eV": -0.37}], "in_r²SCAN": {"bader_charge_without_and_with_the_hole_e": [1.28, 0.88], "range_of_the_like_atoms'_initial-state_shifts_from_this_one_eV": [-0.01, 0.23], "correction_for_the_hole's_images_already_included_eV": 0.0}}, {"line": "Si 2p3/2", "atom": "Si5", "which_is": "surface Si bonded to 2 Si and 4 Ti, and to Si of the species", "atoms_like_it_with_itself": 1, "bond_lengths_ang": {"Si": [2.55, 2.56], "Ti": [2.64, 2.66, 2.86, 2.94], "species Si": [2.33]}, "height_over_the_clean_face's_outermost_heavy_atom_ang": 0.1, "binding_energy_eV": {"r²SCAN": 99.37, "RPBE": 99.47, "PBEsol": 99.55}, "shifts": [{"from": "the substrate's own line", "eV": {"r²SCAN": 0.4, "RPBE": 0.39, "PBEsol": 0.39}, "initial-state_part_in_r²SCAN_eV": 0.38, "final-state_part_in_r²SCAN_eV": 0.02}], "in_r²SCAN": {"bader_charge_without_and_with_the_hole_e": [-0.16, -1.05], "correction_for_the_hole's_images_already_included_eV": 0.0}}], "agreement_of_the_functionals": {"shifts_whose_sign_they_agree_on": 6, "shifts_whose_sign_they_disagree_on": 0, "their_mean_span": "0.13 eV, or 5% of the shifts' mean size"}, "clean_face's_top_atoms'_binding_energies_in_r²SCAN_eV": ["Si bonded to 2 Si and 4 Ti, 0.1 Å deep: 99.04", "Ti bonded to 8 Si, 0.1 Å deep: 453.74", "Ti bonded to 10 Si, 2.2 Å deep: 453.35", "Ti bonded to 10 Si, 2.1 Å deep: 453.68", "Si bonded to 2 Si and 5 Ti, 2.2 Å deep: 99.11"], "structure": {"about": "In Å, with z along the outward normal. The atoms with lines are numbered, and the rest of the species and the slab's nearest atoms follow.", "cell_ang": [[12.547, 0.0, 0.0], [-1.763, 12.492, 0.0], [0.0, 0.0, 21.0]], "atoms": ["Si1 0.00 0.00 0.00", "Cl2 1.15 -3.12 0.05", "Cl3 -2.07 0.57 0.26", "Ti4 1.93 1.80 -2.31", "Si5 0.18 -0.57 -2.25", "H 0.25 -0.67 1.29", "Cl 1.25 1.75 0.24", "Ti 1.09 -3.04 -2.24", "Si 0.58 -1.69 -4.50", "Si 1.47 3.07 -4.49", "Si 2.73 -0.68 -2.42", "Si 2.41 0.47 -4.52", "Si -1.77 -2.31 -2.42", "Ti -2.57 0.20 -2.30", "Ti -0.28 0.93 -4.41", "Si 3.77 3.74 -2.35", "Si 1.06 4.42 -2.37", "Si 4.64 1.30 -2.37", "Si -0.81 2.48 -2.49", "Si -2.07 -1.11 -4.51", "Ti 4.20 2.52 -4.56"]}, "run_times": ["the ground state of a slab in VASP, in PBEsol and then RPBE and then r²SCAN (101 atoms): 1,947 s on 16 vCPUs (AMD EPYC).", "a core hole of a slab in VASP, in PBEsol and then RPBE and then r²SCAN, 5 runs (101 atoms): 2,568 to 4,300 s each on 16 vCPUs (AMD EPYC, Intel Xeon)."]}